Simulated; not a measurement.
{"formula": "PtIn6Ga2O8", "space_group": "Fm-3m", "property": "surface energy and band edges", "of": {"face": "(1 1 0)", "termination": "half a plane of In, with 2 O at 0.26 Å beneath it as cut"}, "method": {"name": "r²SCAN on a slab, with HSE06 for the band edges that are marked so", "program": "dft", "known_error": "In our tests on ten faces, ionisation energies were on average 0.4 eV off in HSE06 and 0.8 in r²SCAN, and up to 1.1 and 1.7 too low (MgO), and seven faces' affinities 0.3 and 0.4 eV off on average, and up to 0.9 and 1.2; the surface energy is untested."}, "notes": ["The band edges are the crystal's own, and leave out the face's states in the gap.", "The cut leaves half of one plane on each side, and a face that ends in a whole plane can have very different values.", "The cut breaks 16.9 In–O (2.26 Å) bonds per nm², for the two new faces together.", "The slab is bare and stoichiometric. A learned potential (PET-OMat) chose its cut and starting positions, from which r²SCAN relaxed it, with its middle held. A reconstruction may have been missed.", "The remaining notes are on the crystal's structure and ground state.", "The gap of an oxide of Zn, Cd, In or tetravalent Sn in r²SCAN is often half the real one.", "With spin–orbit coupling a gap in r²SCAN is usually too narrow, so it needn't be nearer the real one than the gap without."], "values": {"surface_energy_J_per_m2": 0.89, "ionisation_energy_eV": 4.72, "electron_affinity_eV": 3.73, "ionisation_energy_hse06_eV": 4.89, "electron_affinity_hse06_eV": 3.31, "gap_at_face_eV": 0.67, "filled_surface_states_above_valence_top_eV": 0.32, "tensile_surface_stress_averaged_over_directions_N_per_m": -0.1, "outer_atoms_move_out_from_slab_middle_A": {"In": -0.26}}, "structure": {"cell": {"a": 10.03}, "sites": [["Pt", "4a", 0, 0, 0], ["In", "24e", 0.2537, 0, 0], ["Ga", "8c", 0.25, 0.25, 0.25], ["O", "32f", 0.3587, 0.3587, 0.3587]], "relaxed_in": "r²SCAN", "starting_structure": "a calculated one from the Materials Project", "slab": {"atoms": 85, "thickness_A": 17.7, "surface_cell": {"a": 7.09, "b": 10.03, "gamma": 90.0}}}, "ground_state": {"method": "r²SCAN", "program": "dft", "energy_above_hull_meV_per_atom": 0, "magnetic_order": "none"}, "notes_on_the_results": {"notes": ["The values leave out spin–orbit coupling, which takes the crystal's gap from 0.99 to 0.88 eV, and can move both band edges."]}, "run_times": {"this_property": ["The learned potential PET-OMat, first guess at the structure, which DFT may not use (17 atoms): 11 s on 4 vCPUs (AMD EPYC).", "The learned potential PET-OMat, screening and relaxations of candidate slabs, 4 runs: from 80 s (at most 128 atoms, 1 face) to 4.2 min (at most 200 atoms, 1 face) on 16 vCPUs, summing to 10 min.", "r²SCAN relaxation in a fixed cell (34 atoms, 16 k-points, cell with vacuum, 5 steps): 36 s on 4 vCPUs (Intel Xeon 6975P-C).", "r²SCAN relaxation in a fixed cell, 5 runs (cell with vacuum): from 21 s (51 atoms, 16 k-points, 5 steps) to 3.5 min (136 atoms, 8 k-points, 5 steps) on 16 vCPUs (AMD EPYC), summing to 7.3 min.", "r²SCAN single point, 6 runs: from 12 s (17 atoms, 96 k-points) to 55 s (51 atoms, 6 k-points, cell with vacuum) on 4 vCPUs, summing to 3.4 min.", "r²SCAN single point, 6 runs (cell with vacuum): from 15 s (51 atoms, 16 k-points) to 3.3 min (136 atoms, 8 k-points) on 16 vCPUs (AMD EPYC), summing to 6.9 min.", "r²SCAN single point with band energies, 3 runs (cell with vacuum): from 26 s (51 atoms, 16 k-points, bands at 7 k-points) to 4.7 min (136 atoms, 8 k-points, bands at 15 k-points) on 16 vCPUs (AMD EPYC), summing to 7.0 min.", "r²SCAN single point with band energies (17 atoms, 4×4×4 k-mesh, bands at 1 k-point): 14 s on 4 vCPUs (AMD EPYC).", "HSE06 single point (17 atoms, 4×4×4 k-mesh): 14 s on 16 vCPUs (AMD EPYC).", "HSE06 single point, 2 runs (cell with vacuum): 3.7 min (34 atoms, 9 k-points) and 14 min (51 atoms, 6 k-points) on 16 vCPUs (AMD EPYC).", "HSE06 single point, unfinished (85 atoms, 9 k-points, cell with vacuum): 5.0 h on 32 vCPUs (AMD EPYC).", "Together these used 174 vCPU-hours.", "These runs were for 3 cuts of its faces together."]}}